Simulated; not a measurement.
{"material": "amorphous SiO₂/largely crystalline HfO₂ with an oxide layer of 75% Sn and 25% Tm", "family": "dipole layers between amorphous silica and largely crystalline hafnia", "design": {"dopant": "Sn", "codopant": "Tm", "share": 25}, "added_cations_1e14_per_cm2": {"Sn": 5.44, "Tm": 1.81}, "method": "Learned potentials made this structure. NEP89 quenched the two films, and PET-MAD relaxed them, and then, with every mass set to 25 u, melted the middle of the stack at 5000 K, held it at 3200 K for 4.5 ps, cooled it to 1400 K in 9 ps and then to 100 K, and relaxed it. r²SCAN in our DFT code at 500 eV (PAW, Γ point, dipole correction) then relaxed it for up to 12 steps, towards 0.12 eV/Å. Atoms tagged 0 stayed where the potentials put them, and those tagged 2 moved as one body. The undoped stacks' and crystalline oxides' values were calculated beforehand in our DFT code, with the same PAW files. A threshold shift is the vacuum step of a blank, which is the same stack with a layer of HfO₂, less this stack's. The learned potential is poor for open 4f shells, so it melted Lu in place of Tm, and only the DFT relaxation tells the two apart. There Tm is trivalent, with its 4f electrons held in the core, so their levels are left out of the gap.", "check_against_measurements": "This method missed its check: for six elements, differences between mean shifts were 0.32 V off, where 0.25 was allowed and predicting no change gives 0.44. That supports a large change's direction, and not its size. The other quantities are unchecked. No measured shift was compared for Sn. No measured shift was compared for Tm.", "limits": "There is no silicon channel, gate metal or fixed charge, and the layer was put at the interface by hand. The potentials have no explicit long-range electrostatics. PET-MAD's energies favour large dipoles more than r²SCAN's do, so it probably exaggerates differences between layers. The slab's free faces can set its gap. The melt's height is fixed by an assumed volume for each oxide, which the added thickness mostly repeats.", "note": "This is one small glass. Its step scatters from glass to glass by 0.6 to 1.2 V, depending on the layer, so only the mean of many is a prediction. A state's shares are as our DFT code divides it among the atoms, and another division would give other shares.", "caution": "Some of these results are doubtful; see the notes after them.", "zero_of_the_shifts": "The blank only adds HfO₂ to HfO₂, which should shift nothing, yet its vacuum step lies 0.26 ± 0.05 V from that of the stack with no layer, for an unknown cause. So the zero of these shifts is unsure by about that much, and those from the blank were mostly more negative than the measured ones. This layer's mean shift is negative from the blank and positive from the stack with no layer, so the calculation doesn't show which way it moves a threshold.", "threshold_shift_of_all_cells_V": {"mean": -0.07, "standard_error": 0.075, "cells": 117, "mean_from_the_stack_with_no_layer": 0.19}, "r2SCAN": {"vacuum_step_hafnia_less_silica_eV": -1.359, "slab_gap_eV": 2.378, "highest_filled_state_shares": {"O": 0.94, "Si": 0.0, "Hf": 0.05, "Sn": 0.0, "Tm": 0.0}, "lowest_empty_state_shares": {"O": 0.54, "Si": 0.04, "Hf": 0.02, "Sn": 0.4, "Tm": 0.0}, "threshold_shift_V": 0.063, "largest_force_left_eV_per_angstrom": 0.079, "dopants": {"Sn": {"effective_coordination_number": 4.73, "oxygen_bond_angstrom": 2.023, "share_of_its_oxygens_on_Si": 0.33, "share_of_its_oxygens_on_Hf": 0.63}, "Tm": {"effective_coordination_number": 5.05, "oxygen_bond_angstrom": 2.175, "share_of_its_oxygens_on_Si": 0.36, "share_of_its_oxygens_on_Hf": 0.55}}, "Si_O_Si_bridges": 40, "oxygens_on_one_Si": 16, "O_O_bonds": 0}, "structure_from_the_learned_potentials": {"cell_angstrom": [10.5, 10.5, 29.0], "elements": "O O Si O O O O Si O O O Si O O O Si O Si Si O O O O O O O Si O Si Si O O O Si O O Si O Si O Si O O O O Si O O Si O Si O O O O Si O O Si O O Si Si O O Si Si O Si Si O O O O Hf O O O O O O O O O Hf Hf O Hf Hf O O Hf O Hf O O O Hf O Hf Hf O O O O O O Hf Hf O O O Hf Hf O O Hf O Hf O O Hf O O O Hf O O O O Hf Hf O Hf O O O Hf O O O O Hf Hf O O Sn Sn O O Sn Tm O O O O O O O Sn O Sn O Tm O Sn O", "tags": "10001001100001100100101100100110101011111001100111110011100001001111001122121112221222121112211211212121222122111212121122221221111222112111212111111111111111111111111", "positions_angstrom": [[6.35, 8.991, 9.8], [10.329, 9.98, 5.344], [3.38, 1.358, 6.047], [6.757, 5.049, 8.241], [0.486, 9.441, 9.96], [6.169, 8.656, 5.544], [4.841, 9.188, 7.726], [5.876, 8.214, 14.046], [6.167, 7.682, 15.551], [3.032, 5.545, 5.119], [8.821, 7.913, 5.42], [7.364, 7.682, 6.087], [7.902, 3.769, 6.272], [8.456, 7.516, 10.215], [3.571, 1.903, 10.382], [0.332, 0.782, 6.162], [10.494, 8.426, 7.452], [4.357, 2.029, 8.975], [10.331, 9.633, 8.541], [9.469, 2.91, 8.268], [7.045, 3.118, 10.12], [4.723, 3.605, 8.868], [5.619, 5.334, 10.709], [5.56, 0.915, 9.031], [10.488, 4.592, 6.564], [1.016, 7.548, 5.153], [9.959, 3.806, 9.537], [3.54, 8.05, 5.781], [9.413, 3.357, 6.707], [5.976, 5.663, 12.288], [0.774, 2.446, 16.123], [0.295, 0.471, 7.766], [9.72, 2.64, 10.71], [10.304, 8.426, 5.822], [10.288, 7.475, 14.539], [1.853, 0.997, 5.727], [0.068, 6.139, 13.642], [7.578, 5.98, 12.198], [3.24, 0.521, 11.184], [7.88, 3.459, 12.537], [3.63, 0.003, 14.111], [9.912, 2.078, 5.84], [6.963, 6.157, 5.784], [7.561, 10.38, 17.654], [0.855, 4.506, 9.053], [3.625, 4.202, 5.885], [1.872, 6.428, 7.284], [5.342, 4.412, 13.152], [7.742, 8.496, 9.138], [4.441, 9.071, 14.447], [6.057, 4.302, 9.521], [2.123, 10.157, 14.556], [3.558, 1.579, 7.654], [3.666, 2.724, 5.195], [3.019, 8.846, 17.938], [5.12, 9.843, 9.185], [9.769, 10.03, 13.411], [4.324, 0.111, 5.58], [2.386, 6.914, 5.801], [5.187, 4.408, 6.252], [7.48, 7.823, 7.687], [8.8, 6.253, 11.165], [4.714, 9.126, 6.125], [2.556, 3.998, 7.108], [10.109, 6.437, 12.094], [9.852, 1.796, 15.934], [8.104, 2.588, 11.242], [4.228, 1.226, 15.032], [6.7, 4.818, 6.63], [1.29, 4.928, 7.52], [9.051, 5.018, 10.119], [8.708, 9.777, 8.881], [6.408, 5.728, 23.817], [1.158, 8.482, 22.056], [1.23, 1.255, 19.882], [1.149, 5.754, 21.865], [5.764, 3.51, 16.193], [1.282, 3.131, 18.992], [8.65, 2.619, 16.746], [4.662, 8.483, 22.044], [4.66, 0.508, 21.86], [6.408, 0.477, 23.812], [5.112, 9.914, 17.156], [2.905, 5.729, 23.811], [9.91, 9.601, 22.354], [8.156, 1.764, 23.449], [3.192, 4.429, 20.253], [8.156, 7.013, 23.446], [1.445, 8.352, 19.161], [9.357, 2.015, 14.384], [7.332, 5.256, 15.196], [4.658, 1.766, 23.443], [4.656, 3.232, 22.054], [3.848, 0.037, 18.806], [6.13, 4.475, 20.342], [9.907, 8.166, 23.881], [2.727, 6.768, 19.536], [9.446, 10.039, 18.199], [6.405, 8.169, 23.868], [4.768, 6.099, 19.767], [4.657, 7.018, 23.438], [9.65, 4.423, 20.03], [6.405, 2.918, 23.878], [2.215, 7.669, 15.753], [1.153, 3.229, 22.053], [9.905, 5.724, 23.817], [8.164, 8.478, 22.056], [0.647, 9.025, 15.348], [9.903, 4.348, 22.346], [9.904, 2.916, 23.874], [4.264, 6.092, 15.857], [8.436, 8.203, 18.705], [8.436, 6.346, 19.718], [2.904, 4.35, 22.346], [7.811, 5.147, 18.203], [2.911, 8.168, 23.868], [2.31, 2.751, 17.254], [9.911, 0.476, 23.826], [6.062, 5.487, 16.685], [0.369, 8.766, 17.408], [2.905, 2.918, 23.874], [2.91, 9.601, 22.343], [8.163, 0.502, 21.868], [4.659, 5.753, 21.861], [6.547, 7.137, 20.052], [1.156, 1.765, 23.446], [2.912, 0.477, 23.81], [9.921, 4.81, 14.274], [3.834, 9.833, 10.198], [5.553, 9.902, 19.826], [4.807, 3.07, 19.599], [6.408, 4.35, 22.348], [8.154, 3.225, 22.054], [1.154, 7.015, 23.445], [1.874, 0.787, 18.049], [3.266, 1.714, 20.074], [8.155, 5.753, 21.865], [1.365, 5.157, 19.45], [0.049, 6.766, 19.446], [2.594, 9.714, 20.23], [1.153, 0.506, 21.865], [1.785, 4.93, 17.383], [6.414, 9.601, 22.343], [4.142, 8.149, 16.4], [6.805, 1.811, 14.569], [1.674, 5.816, 13.716], [8.272, 3.761, 14.43], [8.007, 0.426, 13.616], [4.788, 4.703, 18.282], [8.082, 0.999, 11.658], [8.507, 3.171, 18.789], [10.322, 0.212, 11.436], [5.434, 7.055, 12.974], [3.067, 3.657, 15.392], [4.251, 1.958, 17.822], [9.675, 1.498, 19.079], [6.878, 9.312, 13.467], [1.748, 0.64, 11.676], [9.878, 0.192, 16.204], [2.368, 5.598, 15.542], [5.328, 7.239, 17.922], [6.519, 8.809, 18.535], [6.668, 2.374, 18.827], [6.196, 1.404, 16.847], [4.071, 0.403, 12.604], [4.82, 3.094, 14.521], [0.002, 9.744, 19.933]]}, "structure_after_r2SCAN": {"cell_angstrom": [10.5, 10.5, 29.0], "elements": "O O Si O O O O Si O O O Si O O O Si O Si Si O O O O O O O Si O Si Si O O O Si O O Si O Si O Si O O O O Si O O Si O Si O O O O Si O O Si O O Si Si O O Si Si O Si Si O O O O Hf O O O O O O O O O Hf Hf O Hf Hf O O Hf O Hf O O O Hf O Hf Hf O O O O O O Hf Hf O O O Hf Hf O O Hf O Hf O O Hf O O O Hf O O O O Hf Hf O Hf O O O Hf O O O O Hf Hf O O Sn Sn O O Sn Tm O O O O O O O Sn O Sn O Tm O Sn O", "tags": "10001001100001100100101100100110101011111001100111110011100001001111001122121112221222121112211211212121222122111212121122221221111222112111212111111111111111111111111", "positions_angstrom": [[6.37, 9.019, 9.79], [10.329, 9.98, 5.344], [3.38, 1.358, 6.047], [6.757, 5.049, 8.241], [0.528, 9.458, 9.939], [6.169, 8.656, 5.544], [4.841, 9.188, 7.726], [6.057, 8.264, 13.877], [6.336, 7.761, 15.392], [3.032, 5.545, 5.119], [8.821, 7.913, 5.42], [7.364, 7.682, 6.087], [7.902, 3.769, 6.272], [8.507, 7.574, 10.166], [3.509, 1.91, 10.321], [0.332, 0.782, 6.162], [10.494, 8.426, 7.452], [4.356, 2.037, 8.957], [10.331, 9.633, 8.541], [9.469, 2.91, 8.268], [7.045, 3.112, 10.114], [4.723, 3.605, 8.868], [5.67, 5.409, 10.614], [5.562, 0.928, 9.034], [10.488, 4.592, 6.564], [1.016, 7.548, 5.153], [9.962, 3.833, 9.512], [3.54, 8.05, 5.781], [9.413, 3.357, 6.707], [6.051, 5.724, 12.176], [1.031, 2.484, 15.778], [0.295, 0.471, 7.766], [9.735, 2.721, 10.728], [10.304, 8.426, 5.822], [10.427, 7.477, 14.372], [1.853, 0.997, 5.727], [0.206, 6.164, 13.454], [7.658, 5.999, 12.108], [3.293, 0.531, 11.144], [7.806, 3.473, 12.527], [3.806, 0.094, 13.982], [9.912, 2.078, 5.84], [6.963, 6.157, 5.784], [7.699, 10.454, 17.359], [0.874, 4.502, 9.051], [3.625, 4.202, 5.885], [1.872, 6.428, 7.284], [5.315, 4.495, 12.973], [7.752, 8.53, 9.112], [4.654, 9.178, 14.263], [6.067, 4.299, 9.5], [2.326, 10.215, 14.464], [3.558, 1.579, 7.654], [3.666, 2.724, 5.195], [3.116, 8.982, 17.662], [5.134, 9.85, 9.171], [9.964, 10.0, 13.377], [4.324, 0.111, 5.58], [2.386, 6.914, 5.801], [5.187, 4.408, 6.252], [7.48, 7.823, 7.687], [8.855, 6.287, 11.062], [4.714, 9.126, 6.125], [2.556, 3.998, 7.108], [10.204, 6.446, 11.926], [10.082, 1.908, 15.615], [8.114, 2.608, 11.241], [4.362, 1.334, 14.905], [6.7, 4.818, 6.63], [1.29, 4.928, 7.52], [9.033, 5.06, 10.003], [8.716, 9.812, 8.858], [6.565, 5.861, 23.512], [1.314, 8.615, 21.752], [1.372, 1.409, 19.602], [1.306, 5.887, 21.56], [6.025, 3.606, 15.898], [1.405, 3.258, 18.713], [8.941, 2.874, 16.39], [4.818, 8.617, 21.74], [4.817, 0.642, 21.555], [6.565, 0.611, 23.508], [5.24, 9.988, 16.92], [3.062, 5.862, 23.506], [10.067, 9.735, 22.049], [8.313, 1.898, 23.145], [3.353, 4.55, 19.942], [8.313, 7.147, 23.142], [1.564, 8.469, 18.895], [9.532, 2.08, 14.085], [7.482, 5.427, 14.919], [4.814, 1.9, 23.139], [4.813, 3.365, 21.75], [3.988, 0.136, 18.56], [6.292, 4.593, 20.039], [10.064, 8.3, 23.577], [2.86, 6.882, 19.226], [9.576, 10.164, 17.938], [6.562, 8.302, 23.564], [4.894, 6.201, 19.468], [4.814, 7.152, 23.134], [9.788, 4.552, 19.726], [6.562, 3.052, 23.573], [2.341, 7.734, 15.504], [1.31, 3.362, 21.749], [10.062, 5.858, 23.512], [8.32, 8.612, 21.752], [0.748, 9.1, 15.092], [10.06, 4.482, 22.042], [10.061, 3.05, 23.57], [4.41, 6.197, 15.597], [8.575, 8.32, 18.441], [8.573, 6.464, 19.432], [3.061, 4.483, 22.042], [7.956, 5.277, 17.893], [3.068, 8.301, 23.563], [2.474, 2.86, 16.998], [10.068, 0.609, 23.521], [6.228, 5.628, 16.418], [0.483, 8.886, 17.147], [3.062, 3.051, 23.569], [3.067, 9.734, 22.038], [8.32, 0.636, 21.564], [4.816, 5.887, 21.557], [6.69, 7.246, 19.757], [1.313, 1.898, 23.141], [3.069, 0.61, 23.506], [10.099, 4.823, 14.103], [3.845, 9.827, 10.172], [5.726, 10.022, 19.548], [4.972, 3.181, 19.32], [6.564, 4.483, 22.044], [8.311, 3.358, 21.749], [1.311, 7.149, 23.141], [2.025, 0.91, 17.793], [3.397, 1.842, 19.805], [8.312, 5.886, 21.56], [1.505, 5.278, 19.148], [0.184, 6.884, 19.165], [2.741, 9.818, 19.954], [1.31, 0.64, 21.56], [1.916, 5.032, 17.102], [6.571, 9.734, 22.038], [4.236, 8.24, 16.169], [6.969, 1.654, 14.501], [1.814, 5.862, 13.458], [8.43, 3.846, 14.358], [8.184, 0.397, 13.578], [4.935, 4.794, 17.988], [8.159, 1.017, 11.637], [8.665, 3.317, 18.47], [10.398, 0.279, 11.386], [5.527, 7.128, 12.835], [3.235, 3.768, 15.184], [4.407, 2.063, 17.578], [9.798, 1.64, 18.753], [7.135, 9.259, 13.265], [1.84, 0.564, 11.742], [9.993, 0.33, 15.964], [2.519, 5.697, 15.274], [5.422, 7.342, 17.681], [6.657, 8.898, 18.253], [6.852, 2.491, 18.525], [6.313, 1.449, 16.605], [4.242, 0.53, 12.489], [4.935, 3.173, 14.332], [0.13, 9.871, 19.668]]}, "notes_on_the_results": {"known_limit": "Where our DFT code holds a lanthanide's 4f shell in the core, it uses pslibrary's PAW files with an added f projector. That projector was set by agreement with VASP, so a repeat in VASP isn't wholly independent. "}, "run_times": ["melt and quench of 2 cells with the learned potential PET-MAD, 64 runs (167 atoms): 2,134 to 5,450 s each on 4 vCPUs (AMD EPYC, Intel Xeon).", "r²SCAN relaxation in our DFT code, 127 runs (167 atoms): 148 to 1,973 s each on 16 vCPUs (AMD EPYC, Intel Xeon).", "HSE06 single point in our DFT code, 4 runs (167 atoms): 492 to 807 s each on 16 vCPUs (AMD EPYC)."]}